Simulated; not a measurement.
{"material": "amorphous SiO₂/largely crystalline HfO₂ with an oxide layer of Po", "family": "dipole layers between amorphous silica and largely crystalline hafnia", "design": {"dopant": "Po", "codopant": null, "share": 50}, "added_cations_1e14_per_cm2": {"Po": 7.26}, "method": "Learned potentials made this structure. NEP89 quenched the two films, and PET-MAD relaxed them, and then, with every mass set to 25 u, melted the middle of the stack at 5000 K, held it at 3200 K for 4.5 ps, cooled it to 1400 K in 9 ps and then to 100 K, and relaxed it. r²SCAN at 500 eV (PAW, Γ point, dipole correction) then relaxed it for up to 12 steps, towards 0.12 eV/Å. Atoms tagged 0 stayed where the potentials put them, and those tagged 2 moved as one body. The undoped stacks' and crystalline oxides' values were calculated beforehand in the DFT code, with the same PAW files. A threshold shift is the vacuum step of a blank, which is the same stack with a layer of HfO₂, less this stack's.", "check_against_measurements": "This method missed its check: for six elements, differences between mean shifts were 0.32 V off, where 0.25 was allowed and predicting no change gives 0.44. That supports a large change's direction, and not its size. The other quantities are unchecked. No measured shift was compared for Po.", "limits": "There is no silicon channel, gate metal or fixed charge, and the layer was put at the interface by hand. The potentials have no explicit long-range electrostatics. PET-MAD's energies favour large dipoles more than r²SCAN's do, so it probably exaggerates differences between layers. The slab's free faces can set its gap. The melt's height is fixed by an assumed volume for each oxide, which the added thickness mostly repeats.", "note": "This is one small glass. Its step scatters from glass to glass by 0.6 to 1.2 V, depending on the layer, so only the mean of many is a prediction. A state's shares are as the DFT code divides it among the atoms, and another division would give other shares.", "zero_of_the_shifts": "The blank only adds HfO₂ to HfO₂, which should shift nothing, yet its vacuum step lies 0.26 ± 0.05 V from that of the stack with no layer, for an unknown cause. So the zero of these shifts is unsure by about that much, and those from the blank were mostly more negative than the measured ones.", "threshold_shift_of_all_cells_V": {"mean": -0.785, "standard_error": 0.059, "cells": 126, "mean_from_the_stack_with_no_layer": -0.517}, "r2SCAN": {"vacuum_step_hafnia_less_silica_eV": -1.379, "slab_gap_eV": 3.728, "highest_filled_state_shares": {"Si": 0.01, "O": 0.83, "Hf": 0.02, "Po": 0.14}, "lowest_empty_state_shares": {"Si": 0.01, "O": 0.45, "Hf": 0.04, "Po": 0.5}, "threshold_shift_V": -0.553, "largest_force_left_eV_per_angstrom": 0.181, "dopants": {"Po": {"effective_coordination_number": 4.15, "oxygen_bond_angstrom": 2.107, "share_of_its_oxygens_on_Si": 0.32, "share_of_its_oxygens_on_Hf": 0.5}}, "Si_O_Si_bridges": 41, "oxygens_on_one_Si": 14, "O_O_bonds": 0}, "structure_from_the_learned_potentials": {"cell_angstrom": [10.5, 10.5, 30.0], "elements": "Si O O O O Si Si O O O Si O Si O O Si Si O Si Si O O O O O O O Si O O Si O O O O O O O Si O Si Si O O Si O Si O O O O Si O O O O Si O O O Si O O Si O O Si O O Si Si Si O Hf Hf O O O O O O O O Hf O Hf O O O O O Hf O Hf O Hf O O O O O Hf Hf O O Hf Hf O O O O O Hf Hf O O O O Hf Hf O O O O Hf Hf O O O O Hf Hf O O Hf Hf O Hf Hf O O O Hf O O O Po Po O O O O O O O Po O O Po Po O Po Po Po O O O O", "tags": "000001011011011100101010101100101100001101100101011011011110000110100100221222121111112221212121122121112212111222111122122112111222222112212211111111111111111111111111", "positions_angstrom": [[2.89, 8.423, 6.048], [7.888, 6.806, 6.396], [8.286, 2.009, 7.374], [9.665, 8.575, 5.9], [4.387, 8.602, 5.472], [0.285, 2.588, 14.346], [6.776, 9.222, 8.929], [4.11, 3.469, 10.132], [8.049, 0.672, 12.24], [8.072, 8.752, 8.065], [9.598, 0.294, 12.574], [10.314, 7.011, 10.231], [1.938, 3.24, 7.115], [7.182, 10.48, 9.861], [7.315, 9.4, 14.795], [9.034, 6.024, 10.136], [1.843, 8.073, 8.589], [3.144, 2.26, 6.635], [6.572, 7.412, 11.314], [1.388, 6.0, 6.589], [6.202, 2.124, 10.801], [4.971, 0.527, 5.882], [2.824, 5.593, 14.099], [1.742, 9.541, 5.69], [2.053, 5.206, 10.656], [8.966, 5.626, 8.584], [7.54, 6.386, 10.548], [9.225, 3.702, 12.169], [0.643, 9.047, 8.047], [0.4, 2.81, 6.81], [0.162, 1.76, 10.417], [2.182, 4.626, 6.352], [4.439, 2.482, 13.61], [10.089, 1.188, 13.857], [7.006, 9.18, 5.637], [5.868, 2.868, 6.327], [1.496, 6.551, 8.121], [10.315, 5.756, 6.292], [1.472, 6.519, 14.02], [7.874, 3.643, 13.036], [8.16, 8.385, 6.471], [7.077, 6.097, 16.357], [9.393, 2.598, 10.966], [10.125, 0.452, 6.42], [8.85, 5.644, 6.96], [2.014, 7.943, 16.854], [0.329, 9.528, 6.51], [2.123, 7.877, 10.186], [4.987, 1.571, 8.386], [9.82, 9.254, 12.911], [4.744, 2.828, 16.257], [9.874, 1.693, 7.392], [0.152, 0.436, 11.336], [1.597, 2.503, 10.844], [2.157, 7.042, 5.612], [7.368, 8.231, 12.428], [6.74, 0.66, 11.283], [3.451, 10.21, 14.367], [0.999, 6.627, 12.478], [5.635, 9.435, 7.802], [4.702, 1.822, 6.793], [6.578, 3.609, 8.688], [3.113, 8.473, 7.665], [1.263, 6.637, 10.898], [0.356, 6.003, 15.068], [1.97, 3.516, 8.699], [2.489, 3.727, 10.173], [10.328, 1.296, 8.876], [8.047, 4.34, 6.496], [5.45, 2.717, 9.506], [7.188, 3.207, 7.218], [5.518, 9.542, 6.189], [3.676, 2.06, 22.7], [0.176, 0.59, 24.093], [0.124, 10.025, 20.392], [7.172, 2.059, 22.705], [5.421, 4.547, 24.47], [5.427, 6.988, 24.521], [5.477, 8.679, 20.802], [5.428, 9.796, 24.466], [6.948, 6.615, 14.759], [0.154, 0.891, 18.797], [3.757, 8.773, 18.817], [3.737, 10.079, 20.352], [8.861, 8.663, 20.811], [0.196, 4.776, 20.322], [0.173, 4.587, 22.513], [0.17, 7.311, 22.708], [0.181, 9.838, 22.509], [1.95, 0.659, 20.619], [1.928, 9.794, 24.464], [7.288, 4.63, 20.384], [3.673, 4.588, 22.514], [3.599, 4.604, 20.385], [0.174, 2.062, 22.707], [7.191, 10.067, 20.348], [8.396, 6.672, 17.095], [3.674, 7.308, 22.71], [8.922, 4.547, 24.469], [0.077, 5.979, 18.481], [7.178, 7.307, 22.702], [0.287, 4.809, 16.71], [8.996, 2.142, 19.238], [1.861, 5.827, 20.564], [1.928, 1.735, 24.516], [3.677, 0.589, 24.091], [3.336, 3.703, 15.068], [8.92, 6.991, 24.528], [1.902, 8.08, 14.211], [8.939, 0.712, 20.731], [9.036, 3.377, 20.892], [3.68, 9.833, 22.51], [7.174, 5.841, 24.097], [8.922, 3.177, 22.995], [5.616, 0.09, 16.99], [5.718, 6.731, 16.99], [1.822, 3.326, 20.852], [9.971, 9.086, 15.666], [7.173, 0.592, 24.096], [8.924, 8.427, 22.993], [7.582, 3.524, 18.812], [1.922, 4.543, 24.469], [8.928, 9.8, 24.461], [6.906, 6.356, 19.51], [8.842, 7.287, 19.076], [1.923, 8.424, 22.993], [7.274, 8.759, 18.717], [4.174, 6.195, 19.412], [2.135, 4.367, 16.543], [5.422, 1.74, 24.523], [5.423, 3.179, 22.995], [5.427, 8.425, 22.994], [1.918, 6.986, 24.522], [7.175, 9.837, 22.512], [0.169, 5.839, 24.098], [5.463, 7.591, 18.832], [9.058, 5.907, 20.549], [1.925, 3.177, 22.993], [3.671, 5.839, 24.1], [1.931, 8.677, 20.792], [8.922, 1.74, 24.522], [7.175, 4.585, 22.514], [1.848, 2.079, 19.198], [5.41, 0.688, 20.26], [10.195, 3.169, 15.733], [6.046, 8.255, 10.025], [1.484, 9.436, 15.644], [7.627, 10.318, 16.675], [3.453, 3.344, 18.859], [0.02, 3.646, 13.143], [7.53, 0.869, 18.698], [5.088, 4.806, 14.517], [3.374, 0.851, 18.481], [7.339, 4.488, 16.185], [0.2, 3.438, 18.695], [4.923, 6.76, 14.089], [5.324, 6.619, 12.073], [5.449, 3.809, 20.854], [8.695, 8.072, 14.122], [5.176, 1.859, 18.122], [5.48, 0.029, 12.11], [1.96, 7.464, 18.964], [3.649, 0.839, 12.799], [6.693, 3.12, 14.79], [9.453, 5.006, 11.288], [0.069, 8.561, 18.942], [7.741, 1.732, 15.967], [1.898, 2.405, 14.444]]}, "structure_after_r2SCAN": {"cell_angstrom": [10.5, 10.5, 30.0], "elements": "Si O O O O Si Si O O O Si O Si O O Si Si O Si Si O O O O O O O Si O O Si O O O O O O O Si O Si Si O O Si O Si O O O O Si O O O O Si O O O Si O O Si O O Si O O Si Si Si O Hf Hf O O O O O O O O Hf O Hf O O O O O Hf O Hf O Hf O O O O O Hf Hf O O Hf Hf O O O O O Hf Hf O O O O Hf Hf O O O O Hf Hf O O O O Hf Hf O O Hf Hf O Hf Hf O O O Hf O O O Po Po O O O O O O O Po O O Po Po O Po Po Po O O O O", "tags": "000001011011011100101010101100101100001101100101011011011110000110100100221222121111112221212121122121112212111222111122122112111222222112212211111111111111111111111111", "positions_angstrom": [[2.89, 8.423, 6.048], [7.888, 6.806, 6.396], [8.286, 2.009, 7.374], [9.665, 8.575, 5.9], [4.387, 8.602, 5.472], [0.448, 2.506, 14.284], [6.776, 9.222, 8.929], [4.146, 3.469, 10.121], [8.132, 0.627, 12.216], [8.072, 8.752, 8.065], [9.695, 0.247, 12.53], [10.326, 7.029, 10.248], [1.938, 3.24, 7.115], [7.205, 10.485, 9.831], [7.581, 8.978, 14.814], [9.078, 5.992, 10.135], [1.843, 8.073, 8.589], [3.144, 2.26, 6.635], [6.689, 7.356, 11.315], [1.388, 6.0, 6.589], [6.225, 2.093, 10.804], [4.971, 0.527, 5.882], [3.112, 5.491, 13.949], [1.742, 9.541, 5.69], [2.101, 5.207, 10.626], [8.966, 5.626, 8.584], [7.562, 6.221, 10.583], [9.382, 3.687, 12.145], [0.643, 9.047, 8.047], [0.4, 2.81, 6.81], [0.234, 1.742, 10.392], [2.182, 4.626, 6.352], [4.515, 2.411, 13.364], [10.186, 1.143, 13.807], [7.006, 9.18, 5.637], [5.868, 2.868, 6.327], [1.496, 6.551, 8.121], [10.315, 5.756, 6.292], [1.784, 6.44, 13.921], [8.05, 3.652, 13.018], [8.16, 8.385, 6.471], [7.521, 5.774, 16.172], [9.473, 2.573, 10.958], [10.125, 0.452, 6.42], [8.85, 5.644, 6.96], [2.503, 7.69, 16.691], [0.329, 9.528, 6.51], [2.148, 7.879, 10.176], [4.987, 1.571, 8.386], [9.996, 9.228, 12.88], [4.963, 2.52, 16.052], [9.874, 1.693, 7.392], [0.24, 0.41, 11.29], [1.668, 2.477, 10.827], [2.157, 7.042, 5.612], [7.641, 8.153, 12.318], [6.806, 0.634, 11.267], [3.696, 10.227, 14.437], [1.103, 6.617, 12.462], [5.635, 9.435, 7.802], [4.702, 1.822, 6.793], [6.578, 3.609, 8.688], [3.113, 8.473, 7.665], [1.299, 6.63, 10.871], [0.677, 5.932, 14.978], [1.97, 3.516, 8.699], [2.531, 3.722, 10.158], [10.328, 1.296, 8.876], [8.047, 4.34, 6.496], [5.475, 2.704, 9.509], [7.188, 3.207, 7.218], [5.518, 9.542, 6.189], [4.229, 1.823, 22.503], [0.728, 0.352, 23.896], [0.67, 9.789, 20.192], [7.724, 1.822, 22.508], [5.973, 4.31, 24.273], [5.979, 6.751, 24.324], [6.036, 8.453, 20.59], [5.98, 9.559, 24.27], [7.329, 6.285, 14.577], [0.69, 0.652, 18.576], [4.278, 8.539, 18.64], [4.255, 9.858, 20.16], [9.386, 8.426, 20.604], [0.728, 4.554, 20.178], [0.725, 4.35, 22.316], [0.723, 7.074, 22.511], [0.734, 9.601, 22.312], [2.474, 0.444, 20.426], [2.481, 9.556, 24.267], [7.83, 4.398, 20.191], [4.226, 4.351, 22.318], [4.144, 4.37, 20.188], [0.726, 1.825, 22.51], [7.729, 9.858, 20.146], [8.921, 6.201, 16.891], [4.227, 7.071, 22.514], [9.474, 4.31, 24.272], [0.583, 5.799, 18.378], [7.731, 7.07, 22.505], [0.551, 4.732, 16.594], [9.543, 1.919, 19.052], [2.408, 5.596, 20.37], [2.481, 1.498, 24.32], [4.229, 0.352, 23.895], [3.559, 3.543, 14.943], [9.472, 6.754, 24.331], [2.32, 7.98, 14.106], [9.486, 0.474, 20.535], [9.57, 3.142, 20.707], [4.233, 9.596, 22.313], [7.727, 5.604, 23.9], [9.475, 2.94, 22.798], [6.081, -0.224, 16.888], [6.224, 6.528, 16.814], [2.372, 3.096, 20.66], [10.33, 8.77, 15.552], [7.726, 0.354, 23.899], [9.476, 8.19, 22.796], [8.185, 3.341, 18.6], [2.474, 4.306, 24.272], [9.48, 9.563, 24.264], [7.438, 6.136, 19.33], [9.373, 7.057, 18.924], [2.476, 8.187, 22.796], [7.832, 8.54, 18.487], [4.696, 5.966, 19.192], [2.411, 4.256, 16.407], [5.974, 1.503, 24.326], [5.976, 2.942, 22.798], [5.98, 8.188, 22.797], [2.47, 6.749, 24.326], [7.727, 9.6, 22.315], [0.722, 5.602, 23.902], [5.995, 7.379, 18.668], [9.577, 5.69, 20.403], [2.477, 2.94, 22.796], [4.224, 5.602, 23.903], [2.476, 8.449, 20.606], [9.474, 1.503, 24.325], [7.728, 4.348, 22.317], [2.361, 1.868, 19.008], [5.931, 0.466, 20.016], [10.4, 3.069, 15.696], [6.143, 8.204, 10.036], [1.82, 9.214, 15.622], [8.063, 10.12, 16.497], [3.976, 3.118, 18.659], [0.182, 3.596, 13.108], [8.055, 0.671, 18.505], [5.324, 4.629, 14.469], [3.865, 0.616, 18.286], [7.52, 4.152, 16.053], [0.718, 3.225, 18.55], [5.237, 6.596, 14.191], [5.455, 6.67, 12.178], [5.994, 3.572, 20.632], [9.001, 7.84, 13.933], [5.632, 1.609, 17.894], [5.584, -0.048, 12.108], [2.514, 7.209, 18.806], [3.741, 0.691, 12.759], [6.846, 2.883, 14.604], [9.618, 4.985, 11.254], [0.613, 8.334, 18.756], [7.932, 1.476, 15.673], [2.054, 2.271, 14.35]]}, "run_times": ["melt and quench of 2 cells with the learned potential PET-MAD, 64 runs (168 atoms): 2,073 to 5,626 s each on 4 vCPUs (AMD EPYC, Intel Xeon).", "r²SCAN relaxation, 128 runs (168 atoms): 518 to 2,267 s each on 16 vCPUs (AMD EPYC, Intel Xeon).", "HSE06 single point, 4 runs (168 atoms): 678 to 897 s each on 16 vCPUs (AMD EPYC)."]}